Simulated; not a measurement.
{"formula": "Zr2V2C3", "space_group": "C2/m", "property": "electric field gradients and quadrupole couplings", "method": {"name": "r²SCAN", "program": "dft", "known_error": "In our tests on 74 crystals, 83 quadrupole couplings of various elements lay typically 10% from the measured ones, and within 25% four times in five, though small ones can be far off."}, "notes": ["The gradients are for atoms at rest. Vzz is the tensor's principal value of largest size. A coupling is the size of eQVzz/h, for the isotope's tabulated quadrupole moment Q (Stone, IAEA, INDC(NDS)-0833, 2021). A site's number counts its element's sites in the structure's order."], "caution": "Some of these results are doubtful; see the notes after them.", "values": {"sites": {"Zr": {"Vzz_1e21_V_per_m2": -7.06, "asymmetry": 0.94, "isotope": "91Zr", "quadrupole_coupling_size_MHz": 30.0, "highest_NQR_line_MHz": 8.02}, "V": {"Vzz_1e21_V_per_m2": -4.84, "asymmetry": 0.42, "Vzz_axis": "towards a neighbouring C", "isotope": "51V", "quadrupole_coupling_size_MHz": 6.08, "highest_NQR_line_MHz": 1.28}, "C1": {"Vzz_1e21_V_per_m2": -1.45, "asymmetry": 0.72}, "C2": {"Vzz_1e21_V_per_m2": 0.92, "asymmetry": 0.25}}}, "structure": {"cell": {"a": 10.892, "b": 3.213, "c": 5.299, "beta": 110.07}, "sites": [["Zr", "4i", 0.3818, 0, 0.6889], ["V", "4i", 0.1468, 0, 0.8562], ["C", "2a", 0, 0, 0], ["C", "4i", 0.2669, 0, 0.2441]], "relaxed_in": "r²SCAN", "starting_structure": "a calculated one from the Open Quantum Materials Database"}, "ground_state": {"method": "r²SCAN", "program": "dft", "energy_above_hull_meV_per_atom": 82, "magnetic_order": "none"}, "notes_on_the_results": {"notes": ["By Löwdin's projections, V's d orbitals hold 3.81 electrons, and dxy + dx²−y² − (dxz + dyz)/2 − dz² is −0.03, with z along the axis of Vzz. These counts move charge from anions to cations, so they compare only between sites with like neighbours, and to about 0.03 electron. A positive imbalance makes Vzz more positive, but uneven p orbitals, which aren't counted, often outweigh it.", "At Zr, C1 and C2, a coarser mesh of k-points may change the gradient by up to a quarter, or by 0.04 × 10²¹ V/m² where it is small.", "Where the asymmetry is near 1, Vzz's sign and axis say little.", "The remaining notes are on the crystal's structure and ground state.", "Another structure of this formula, one from Alexandria in space group C2/m too but with its atoms arranged differently, lies 78 meV per atom below the crystal."]}, "run_times": {"this_property": ["r²SCAN single point with electric field gradients, 2 runs (7 atoms): 11 s (2,160 k-points) and 22 s (5,120 k-points) on 16 vCPUs (AMD EPYC).", "r²SCAN single point (7 atoms, 1,024 k-points): 22 s on 4 vCPUs (AMD EPYC).", "Together these used 10 vCPU-minutes."]}}